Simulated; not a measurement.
{"formula": "CsAgScCl6", "space_group": "C2", "property": "magnetic ordering temperature, exchange couplings and magnons", "method": {"name": "r²SCAN+rVV10 fit to collinear orders' energies, with a classical Monte Carlo", "program": "The DFT code and UppASD 6.0.2", "known_error": "Our tests had too few crystals with such spins to give its error."}, "notes": ["These values belong to the calculated collinear order, which may well not be the real one, and another order would have others.", "The couplings are from the energies of collinear orders, with the relaxed crystal held. 12 runs were made, in cells of up to 36 atoms. The k-meshes have 18 to 45 points.", "The Curie–Weiss temperature is much rougher than an ordering temperature, and can have the wrong sign where couplings compete.", "With the same couplings, quantum spins S would have mean-field and Curie–Weiss temperatures (S + 1)/S times as large as these classical ones.", "The remaining notes are on the crystal's structure and ground state.", "Without a U, the gap in r²SCAN+rVV10 of a compound with moments on an open d shell can be several times too narrow.", "r²SCAN+rVV10 can choose the wrong magnetic order, or give one to a crystal that really has none."], "caution": "Some of these results are doubtful; see the notes after them.", "structure": {"cell": {"a": 6.886, "b": 10.942, "c": 7.696, "beta": 94}, "sites": [["Cs", "2a", 0, 0, 0], ["Ag", "2b", 0, 0.3072, 0.5], ["Sc", "2b", 0, 0.6522, 0.5], ["Cl", "4c", 0.123, 0.4739, 0.6914], ["Cl", "4c", 0.1631, 0.7856, 0.713], ["Cl", "4c", 0.1953, 0.1501, 0.6656]], "relaxed_in": "r²SCAN+rVV10", "starting_structure": "a calculated one from the Alexandria database"}, "values": {"curie_temperature_K": null}, "ground_state": {"method": "r²SCAN+rVV10", "program": "dft", "energy_above_hull_meV_per_atom": 76, "magnetic_order": "ferromagnetic", "kind_of_order_is_decided_in_this_method": false}, "notes_on_the_results": {"notes": ["The fit is too poor for any of the figures below to be given as a value. Such a misfit comes from couplings of more than two spins, from orbitals that are filled differently in different orders, or from longer couplings than could be fitted.", "They are fitted to E = −Σ J e·e over pairs of unit vectors, so a positive J favours parallel spins. There are 3 couplings, out to 7.7 Å, which take in those of longer bonds. Of the couplings, 2 are too small to tell from none, and taken as none. The fit misses the energies by 0.16 meV per spin, where those energies span 0.68 meV per spin. The spins are Ag 1.0 μB, by the orders' net moments. Divalent silver is like divalent copper, for which KCuF₃ came out over four times too warm, and it has hardly been tested here.", "The chief couplings in meV, each with the first atom's number of such neighbours: Ag–Ag +0.10 (4 at 6.46 Å).", "All of one atom's couplings add up to: Ag +0.41 meV.", "In the model this order is stable against every small turn, so no spiral, canting or other order lies lower.", "In a classical Monte Carlo (UppASD) it orders at 0.66 K, against 1.6 K in mean field. In one direction its order has next to no stiffness, since its layers or chains are hardly coupled or since couplings cancel, and a lone layer or chain of such spins never quite orders. So the Monte Carlo's figure is only an estimate: the temperature at which the order spreads across the finite sample that was simulated, or across one of its layers. Whether and where the real crystal orders would depend on its anisotropy and on quantum fluctuations, which are left out. The Curie–Weiss temperature is +1.6 K for these classical spins.", "Magnons, by UppASD's linear spin-wave theory without anisotropy: their band is 1.6 meV wide, and some spins twist almost freely, at least in one direction, so no stiffness is given for the long waves.", "The remaining notes are on the crystal's structure and ground state.", "The magnetic order is undecided, since the lowest states are too close to rank with confidence.", "The gap depends on the order: in r²SCAN+rVV10 and on the same k-points, another state, with opposed spins and no net moment, has a gap that is 0.05 eV wider."]}, "run_times": {"this_property": ["r²SCAN+rVV10 single point, 12 runs (spin-polarised): from 17 s to 50 s (both of those: 18 atoms, 36 k-points) on 16 vCPUs (Intel Xeon), summing to 6.6 min.", "UppASD, classical Heisenberg Monte Carlo temperature scan with the model's ground state and spin waves (1 spin and 2 couplings per cell, supercells of some thousands of spins): 31 s on 16 vCPUs (AMD EPYC).", "Together these used 1.9 vCPU-hours."]}}